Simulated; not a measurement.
{"formula": "Sr6As2PS", "space_group": "P2_1/c", "property": "relaxed structure and formation energy", "method": {"name": "r²SCAN+rVV10", "program": "dft"}, "notes": ["A learned potential took the relaxation's first steps, and DFT finished it. No distortion of lower symmetry was looked for, except any that an order of spins or orbitals brings, so the crystal may be unstable against one.", "The hull is built from a list of measured and predicted phases of these elements, in the same method. Most of those were relaxed by a learned potential and then loosely by DFT, which in a few left the potential's cell as it was.", "The states at the Fermi level are averaged over about 0.1 eV.", "A label such as Sr1 counts that element's sites, in the structure's order.", "Our list of phases has no other structure of this formula, so none was compared."], "caution": "Some of these results are doubtful; see the notes after them.", "structure": {"cell": {"a": 7.378, "b": 8.211, "c": 13.035, "beta": 123.99}, "sites": [["Sr", "4e", 0.1005, 0.0622, 0.2495], ["Sr", "4e", 0.2528, 0.6902, 0.0735], ["Sr", "4e", 0.3942, 0.1857, 0.0739], ["As", "4e", 0.2918, 0.0953, 0.749], ["P", "2a", 0, 0, 0], ["S", "2d", 0.5, 0, 0.5]], "relaxed_in": "r²SCAN+rVV10", "before_relaxation": {"source": "a calculated one from the Alexandria database", "space_group": "P2_1/c", "cell": {"a": 7.434, "b": 8.238, "c": 13.207, "beta": 123.79}, "sites": [["Sr", "4e", 0.1008, 0.0606, 0.2486], ["Sr", "4e", 0.2551, 0.6913, 0.0742], ["Sr", "4e", 0.3932, 0.1862, 0.0746], ["As", "4e", 0.2914, 0.094, 0.749], ["P", "2a", 0, 0, 0], ["S", "2d", 0.5, 0, 0.5]]}}, "values": {"formation_energy_eV_per_atom": -1.415, "energy_above_hull_meV_per_atom": 97, "cohesive_energy_eV_per_atom": 3.86, "band_gap_eV": 0.0, "states_at_fermi_level_per_eV_per_atom": 0.22, "unenhanced_sommerfeld_coefficient_mJ_per_K2_per_mol_of_atoms": 0.52, "density_g_per_cm3": 3.75, "volume_Å3_per_atom": 32.74, "magnetic_order": "ferromagnetic", "kind_of_order_is_decided_in_this_method": false, "net_moment_μB_per_formula_unit": 0.99, "dimensions_of_bonding": 3, "is_polar": false, "nearest_neighbours_Å": {"Sr–P": 2.93, "Sr–S": 2.94, "Sr–As": 3.15}, "neighbours": {"Sr1": "1 P at 2.95 Å, 1 S at 2.97 Å and 2 As at 3.15 and 3.18 Å [SrPSAs₂, with angles of 89, 106, 132 and 141°]", "Sr2": "1 S at 2.94 Å, 1 P at 2.98 Å, 3 As (1 at 3.17, 1 at 3.32 and 1 at 3.94 Å) and 1 Sr at 3.81 Å", "Sr3": "1 P at 2.93 Å, 1 S at 3.01 Å, 3 As (1 at 3.17, 1 at 3.31 and 1 at 3.93 Å) and 1 Sr at 3.81 Å", "As": "8 Sr (6 at 3.15 to 3.32 and 2 at 3.93 to 3.94 Å)", "P": "6 Sr (2 at 2.93, 2 at 2.95 and 2 at 2.98 Å)", "S": "6 Sr (2 at 2.94, 2 at 2.97 and 2 at 3.01 Å)"}, "lowest_mixture_of_other_formulas": [{"formula": "Sr5As3", "space_group": "P6_3/mcm", "share_of_atoms": 0.533, "formation_energy_eV_per_atom": -1.293, "structure_is_from": "the Materials Project"}, {"formula": "Sr5P3", "space_group": "P6_3/mcm", "share_of_atoms": 0.267, "formation_energy_eV_per_atom": -1.217, "structure_is_by_analogy": true}, {"formula": "SrS", "space_group": "Fm-3m", "share_of_atoms": 0.2, "formation_energy_eV_per_atom": -2.489, "structure_is_from": "the Materials Project"}], "energy_above_that_mixture_meV_per_atom": 97}, "notes_on_the_results": {"notes": ["Through its 2 As, 1 P and 1 S, Sr1 shares edges with 6 Sr, and corners with 12 Sr (Sr–P/As/S–Sr 87 to 180°). Through their 3 As, 1 P and 1 S, Sr2 and Sr3 each share edges with 9 Sr, and corners with 13 Sr (Sr–P/As/S–Sr 89 to 180°).", "The formation energy is relative to fcc Sr (ferromagnetic in r²SCAN+rVV10, unlike the real metal; the moments lower that metal by about 8 meV per Sr atom), grey As, black P (measured enthalpies usually start from red P or else from white P, which lies higher) and orthorhombic S₈.", "The magnetic order is undecided, since a rougher run with opposed spins, which are slight within the atomic spheres, ended near or below parallel spins and wasn't followed up. DFT often gives a metal weak moments that the real one lacks, so this one's may not be real.", "It has no gap, as the valence and conduction bands overlap, by at least 0.25 eV."], "on_the_method": {"known_error": "On compounds with a large volume per atom in our tests, it missed measured formation enthalpies by 0.06 eV per atom and volumes by 1.7% on average. Its competing phases and elements may have used any of our builds. Put on one zero, their energies agreed within 0.13 meV per atom in nine of ten, but about one magnetic run in fifty ended in another state."}}, "run_times": {"relaxation_and_ground_state": ["The learned potential PET-MAD, first guess at the structure, which DFT may not use (20 atoms): 13 s on 4 vCPUs (AMD EPYC).", "r²SCAN+rVV10 single point, 14 runs (20 atoms): from 7 s (18 k-points, spin-polarised) to 98 s (140 k-points, spin-polarised) on 16 vCPUs, summing to 7.7 min.", "r²SCAN+rVV10 relaxation, 2 runs (20 atoms, 60 k-points): 12 s (4 steps) and 35 s (spin-polarised, 5 steps) on 16 vCPUs (AMD EPYC).", "r²SCAN+rVV10 single point with band energies, 2 runs (20 atoms, 140 k-points, spin-polarised): 52 s (bands at 15 k-points) and 60 s (bands at 136 k-points) on 16 vCPUs (AMD EPYC).", "Together these used 2.8 vCPU-hours."]}}